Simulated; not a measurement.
{"title": "Selective deposition: HfCp(NMe₂)₃ [(cyclopentadienyl)tris(dimethylamido)hafnium] on a layer of the inhibitor BuCCH [1-hexyne] on amorphous HfO₂ with 6.7 OH per nm²", "layer": {"each_molecule_binds_by": "BuCCH + OH* → C₆H₉* + H₂O", "molecules_in_the_full_cell": 6, "molecules_per_nm2": 5.0, "note": "The layer is taken as given here, whether or not it would form and last at a process's temperature."}, "notation": "A star marks what is bound to the surface, and an inhibitor's group is written as its formula in square brackets.", "series": [{"series": "Selective deposition: HfCp(NMe₂)₃ [(cyclopentadienyl)tris(dimethylamido)hafnium] on a layer of BuCCH [1-hexyne] on each surface", "what_changes": "the surface"}, {"series": "Selective deposition: each precursor on a layer of BuCCH [1-hexyne] on amorphous HfO₂ with 6.7 OH per nm²", "what_changes": "the precursor"}, {"series": "Selective deposition: HfCp(NMe₂)₃ [(cyclopentadienyl)tris(dimethylamido)hafnium] on a layer of each inhibitor on amorphous HfO₂ with 6.7 OH per nm²", "what_changes": "the inhibitor"}], "method": {"slab": "The slab was cut from a glass that the learned potential PET-MAD-S 1.6 quenched from the melt, and that r²SCAN+rVV10 relaxed to zero stress. Its lower part is held, and carries three split water molecules. That potential placed the water, and annealed the slab, and r²SCAN+rVV10 then chose among several forms. Learned potentials proposed the layer's packing. For this record DFT relaxed all but the 49 held atoms of the slab's 183 (Hf₂₈C₃₆H₆₂O₅₇), in a periodic cell of 11.05 by 10.82 Å at 92° (1.19 nm²) that is 35 Å high. Those atoms and that height are the full layer's.", "dft": "Plane-wave PAW DFT, with a cutoff of 540 eV (around which the plane waves fade out), the Γ point alone, Gaussian smearing of 0.01 eV and a dipole correction. Each gas is one molecule in a box, at the same cutoff. Structures were converged on r²SCAN+rVV10's own forces, to 0.05 eV/Å, or at worst 0.1, unless a doubt says otherwise, by our optimiser, in which a learned potential only chooses the next point. Each energy is then a single point with a search for lower electronic states, magnetic ones included. The values in HSE06-D3(BJ), optB88-vdW, rev-vdW-DF2 and ωB97M-V are such single points on r²SCAN+rVV10's structures, and not those methods' own minima or saddles.", "search": "The structures were proposed by the potential PET-MAD (PET-MAD-S 1.6, learned from r²SCAN without spin), with D3(BJ) added. For binding, the whole precursor was dropped on the layer from up to 26 starts, and the lowest were briefly annealed with the layer. A reaction's own start counts as bound too, unless the potential's way in to it has a hump that would hinder it. A lower start behind such a hump is noted, or listed as a reaction if it binds by over 1.8 eV. Each search's energies count from the lowest, in DFT, of a few forms of the layer alone, among them any lower one that it had itself made. These reactions were searched, unless a note says otherwise: the sort that is fastest on the clean face and up to two others, at the roomiest places that the layer leaves, and the likeliest of a few sorts of attack on the inhibitor. For each, the precursor was lowered into the layer from up to 26 starts, held with its bonds half made, and annealed. The lowest structures were climbed to saddles, or scanned along those bonds. Where the top was low, the precursor was also drawn back out by stages, to look for a higher point on its way in. DFT then converged the best path's top and its products, but didn't follow the path between them. A saddle has a negative curvature in DFT along the reacting bonds, and may have soft unstable motions besides. Where none was reached, the top is a structure that springs held, without the springs' energy, which can lie above or below the true saddle. Where the way in has a top too, the values are for the one whose free energy at 500 K is estimated to be higher, and each rate takes whichever is higher by its own method and temperature. One search or more was repeated with springs that keep the face's reacting atoms or the attacked inhibitor in place, as its first path had strayed. That can also bar a real path, such as one that pulls an atom out of the face. A second learned potential also annealed some of the best structures, and its structure is used where DFT found that clearly lower. A lower pose or path, or another reaction altogether, may exist.", "states": "All of these are r²SCAN+rVV10's, unless a key names another method. An atom's number is its place in the cell, and a bonded neighbour is any atom within about 1.3 times the sum of the covalent radii, which at a saddle can be a mere contact. Energies count from the surface before the step, with any arriving gas far away. A slab's gap and edges are those of the whole thin slab at its k-points, surface states and underside included, so they aren't the material's own. The dipole is the whole cell's, and is positive where its positive end is on top. The room above a site is the mean distance to the inhibitors' nearest heavy atom from points 1.5, 3 and 4.5 Å above it, each counted up to 6 Å.", "rates": "Rates are by transition-state theory, from each named method's energies on r²SCAN+rVV10's structures, with a value for each temperature. The spread is the range of the methods' logarithms. rev-vdW-DF2 and optB88-vdW are close kin, so their agreement shows little. Gases are ideal, with their translation, rigid rotation, symmetry number and spin. Estimated vibrations come from a rule of ours, which turns a gas's rigid motions into soft vibrations and is fitted to calculated ones, so their prefactors are only typical ones. On 919 calculated states, most of them outside that fit, it misses the free energy's thermal part by 12% on average (about 13-fold in a rate at 280 °C), and by far more with bulky ligands, so it's shifted to match a like calculated state where there is one. For a bulky precursor that is bonded or reacting on an insulator's layer, that shift instead comes from fits of ours to how tightly its structure is held, made on about 4,000 calculated states. With each face left out in turn, they miss those states' thermal part by 5% on average (about threefold in a rate at 250 °C). They're less sure in the most crowded states, and at a top that is no saddle. Every site is taken to cover 0.2 nm², to match the calculated one, to ignore its neighbours and to trap each molecule that strikes it while it's empty. Desorption follows from that by detailed balance. “At once” marks a constant over kT/h, about 10¹³ s⁻¹, where this theory fails and no spread is given. A reaction's rate is how fast an unreacted site is converted for good, if that were its only reaction. A product can fall back until its by-product leaves, or until a further step uses it up, which is assumed to take a second. Only the time that a site spends unreacted is counted, so a rate can exceed that step's. The rate includes the wait for a molecule, so it can't exceed the collisions, and methods that all reach that limit may still differ on the barrier. Tunnelling, other conformers and a weakly bound molecule's free gliding are left out, so the spread isn't the whole error. These are single steps on an ideal face, and not rates of growth."}, "known_errors": ["This method's transition states missed our check against measurements: r²SCAN+rVV10 put 18 of 19, mostly of small molecules on silicon and metals, lower against the gas than experiments do, and was off by 0.38 eV on average (76% of their mean size, or 3.7 decades in a rate at 250 °C), and rev-vdW-DF2 by 0.30 eV (59%). A second check judged r²SCAN+rVV10's mean errors by pass marks that we fixed beforehand. Its measurements are mostly of small molecules, and its desorptions mostly of weakly bound ones, near 200 K. The 55 free-energy barriers to desorption from metals were 22% off, mostly too high, which passes, but is no better than guessing one value for all (rev-vdW-DF2 was 30% off, mostly too low, and misses). Without Au and Ag r²SCAN+rVV10's error is 32%, which would miss. The 31 on bare oxides and graphite were 18% off, which passes (rev-vdW-DF2 was 29% off, and misses). The 20 prefactors of desorption were 1.5 decades off, mostly too high, which only just passes, but is no better than guessing one value for all. The 16 free-energy barriers to a first reaction on metals were 26% off, mostly too low, which misses (rev-vdW-DF2 was 26% off, mostly too low, and misses). The 14 free-energy barriers to a layer's decomposition on metals were 51% off, mostly too high, which misses, and is no better than guessing one value for all (rev-vdW-DF2 was 50% off, and misses). The worst was four times too high, in a perfect layer that left its fragments no free site, and 3 more layers gave no value. The 10 chances that a precursor reacts at a collision were 4.2 decades off, too high in 8, which misses, and is no better than guessing one value for all (rev-vdW-DF2 was 4.0 decades off, too high in 8, and misses). About half of those references are our estimates from the dose that saturates a face, whereas the calculation is for its best site. The 12 chances that H₂ or CH₄ reacts at a collision with a metal were 1.6 decades off, too high in 12, which passes (rev-vdW-DF2 was 1.0 decades off, too high in 10, and passes). The 43 full layers' densities were 27% off, which misses. On metals the outcome was right for 42 of 43 molecules that react on heating, and 18 of 27 that leave whole, which misses. Another 5 of its slowest cases hadn't ended. No rate was checked for a precursor of Mo, Ru or Hf, on a native oxide, or for any precursor on a layer.", "The layer is one packing in a small periodic cell, on an ideal slab, and a missing molecule repeats in every cell. A real layer has a range of gaps, and boundaries and dirt, and can spread aside to make room. A co-reactant can also change it, as by hydrolysing a silane's remaining ligands. So these numbers don't say whether a real film grows. No barrier in a layer has been checked against a measurement.", "Forty cases on layers were searched again, from another seed and with twice the effort. In r²SCAN+rVV10, 76 bound states moved by 0.06 eV on average (5% of the binding), and three were lower by 0.2 to 0.9 eV. 126 reactions' tops moved by 0.15 eV (13% of their mean distance from the gas's level): 12 were lower by 0.2 to 1.3 eV, and 14 higher by 0.2 to 1.0. So the fastest rate at 250 °C moved over a hundredfold on 17 of 75 faces. Both searches share their potentials and their rules for sites, and can miss the same path.", "Outside the rates, energies are electronic ones, extrapolated to no smearing, with no zero-point, thermal or entropy terms and no spin–orbit coupling. They hold for this slab and coverage, and the slab's size wasn't varied for this case.", "These are calculated steps on ideal slabs, and no forecast of whether or where a film grows, even where the methods agree. A rule that we built on such steps called 22 of 50 published cases of selective deposition rightly (44%), where always saying “no selectivity” gets 25."], "doubts": ["This is one patch of 1.2 nm² of one glass, whose sites differ from each other and from other patches'."], "on_the_full_layer": {"the_layer_alone": {"room_above_the_roomiest_site_Å": 2.7, "gap_eV": {"r²SCAN+rVV10": 3.37, "HSE06-D3(BJ)": 4.22}, "band_edges_from_the_vacuum_eV": {"r²SCAN+rVV10": {"highest_filled": -5.01, "lowest_empty": -1.64}, "HSE06-D3(BJ)": {"highest_filled": -5.53, "lowest_empty": -1.31}}, "dipole_e_Å": 0.75}, "binding": {"value": {"quantity": "adsorption energy of the whole precursor, which is negative where it binds", "eV": {"r²SCAN+rVV10": -0.82, "HSE06-D3(BJ)": -0.82, "optB88-vdW": -1.14, "rev-vdW-DF2": -0.75, "ωB97M-V": -0.96}, "agreement": "The slab's 5 methods with dispersion agree on the sign, and span 0.39 eV, or 48% of r²SCAN+rVV10's value."}, "held_by": "no bond or hydrogen bond, going by distances", "shortest_distances_Å": {"its H to an inhibitor's H": 2.18}, "height_of_its_Hf_above_the_undisturbed_layer's_highest_heavy_atom_Å": 0.7, "bader_charge_of_the_bound_molecule_e": 0.01}, "reactions": [{"sort": "exchange of its NMe₂ with the face's O–H", "equation": "O–H* + HfCp(NMe₂)₃ → O–Hf(C₅H₅)(NMe₂)₂* + HNMe₂"}], "not_searched": ["No attack on the inhibitor was searched, since none of the usual sorts suits it and this precursor.", "The clean face's reaction O–H* + HfCp(NMe₂)₃ → O–Hf(NMe₂)₃* + CpH wasn't searched here.", "The clean face's reaction HfCp(NMe₂)₃ → Hf(C₅H₅)(NMe₂)₂* + NMe₂* wasn't searched here."], "rates": {"celsius": [150, 250, 350], "gas_pressure_Pa": 10, "log10_collisions_with_a_site_per_second": [4.1, 4.1, 4.0], "the_whole_molecule": {"vibrations": "estimated", "entropy_of_adsorption_J_per_mol_K_at_250_C_and_1_bar": -215, "desorption": {"log10_prefactor_per_second_at_250_C": 19.1, "arrhenius_activation_energy_eV_at_250_C": {"r²SCAN+rVV10": 0.7, "rev-vdW-DF2": 0.64, "optB88-vdW": 1.03, "HSE06-D3(BJ)": 0.71, "ωB97M-V": 0.85}, "log10_rate_constant_per_second": {"r²SCAN+rVV10": [10.7, 12.3, "at once"], "rev-vdW-DF2": [11.5, 13.0, "at once"], "optB88-vdW": [6.8, 9.2, 10.8], "HSE06-D3(BJ)": [10.6, 12.3, "at once"], "ωB97M-V": [9.0, 11.0, 12.3], "spread": [4.7, 3.8, null]}}, "log10_share_of_sites_taken_if_it_did_not_react": {"r²SCAN+rVV10": [-6.6, -8.3, -9.4], "rev-vdW-DF2": [-7.4, -8.9, -9.9], "optB88-vdW": [-2.7, -5.1, -6.7], "HSE06-D3(BJ)": [-6.5, -8.2, -9.3], "ωB97M-V": [-4.9, -6.9, -8.2], "spread": [4.7, 3.8, 3.2]}}, "reactions": [{"equation": "O–H* + HfCp(NMe₂)₃ → O–Hf(C₅H₅)(NMe₂)₂* + HNMe₂"}]}}, "on_the_layer_with_one_molecule_missing": {"the_layer_alone": {"room_above_the_roomiest_site_Å": 3.2, "gap_eV": {"r²SCAN+rVV10": 3.67, "HSE06-D3(BJ)": 4.56}, "band_edges_from_the_vacuum_eV": {"r²SCAN+rVV10": {"highest_filled": -5.34, "lowest_empty": -1.67}, "HSE06-D3(BJ)": {"highest_filled": -5.88, "lowest_empty": -1.33}}, "dipole_e_Å": 0.75}, "binding": {"value": {"quantity": "adsorption energy of the whole precursor, which is negative where it binds", "eV": {"r²SCAN+rVV10": -0.87, "HSE06-D3(BJ)": -0.83, "optB88-vdW": -1.15, "rev-vdW-DF2": -0.69, "ωB97M-V": -1.07}, "agreement": "The slab's 5 methods with dispersion agree on the sign, and span 0.46 eV, or 53% of r²SCAN+rVV10's value."}, "held_by": "no bond or hydrogen bond, going by distances", "shortest_distances_Å": {"its H to an inhibitor's H": 2.05}, "height_of_its_Hf_above_the_undisturbed_layer's_highest_heavy_atom_Å": 0.7, "bader_charge_of_the_bound_molecule_e": 0.01}, "reactions": [{"sort": "exchange of its NMe₂ with the face's O–H", "equation": "O–H* + HfCp(NMe₂)₃ → O–Hf(C₅H₅)(NMe₂)₂* + HNMe₂"}], "not_searched": ["No attack on the inhibitor was searched, since none of the usual sorts suits it and this precursor.", "The clean face's reaction O–H* + HfCp(NMe₂)₃ → O–Hf(NMe₂)₃* + CpH wasn't searched here.", "The clean face's reaction HfCp(NMe₂)₃ → Hf(C₅H₅)(NMe₂)₂* + NMe₂* wasn't searched here."], "rates": {"celsius": [150, 250, 350], "gas_pressure_Pa": 10, "log10_collisions_with_a_site_per_second": [4.1, 4.1, 4.0], "the_whole_molecule": {"vibrations": "estimated", "entropy_of_adsorption_J_per_mol_K_at_250_C_and_1_bar": -215, "desorption": {"log10_prefactor_per_second_at_250_C": 19.1, "arrhenius_activation_energy_eV_at_250_C": {"r²SCAN+rVV10": 0.75, "optB88-vdW": 1.03, "HSE06-D3(BJ)": 0.71, "ωB97M-V": 0.95}, "log10_rate_constant_per_second": {"r²SCAN+rVV10": [10.1, 11.8, 13.0], "rev-vdW-DF2": [12.3, "at once", "at once"], "optB88-vdW": [6.8, 9.2, 10.7], "HSE06-D3(BJ)": [10.6, 12.2, "at once"], "ωB97M-V": [7.7, 9.9, 11.4], "spread": [5.5, null, null]}}, "log10_share_of_sites_taken_if_it_did_not_react": {"r²SCAN+rVV10": [-6.0, -7.8, -9.0], "rev-vdW-DF2": [-8.1, -9.5, -10.4], "optB88-vdW": [-2.7, -5.1, -6.7], "HSE06-D3(BJ)": [-6.5, -8.2, -9.3], "ωB97M-V": [-3.6, -5.8, -7.3], "spread": [5.4, 4.4, 3.7]}}, "reactions": [{"equation": "O–H* + HfCp(NMe₂)₃ → O–Hf(C₅H₅)(NMe₂)₂* + HNMe₂"}]}}, "run_times": ["annealing of the layer with the learned potential PET-MAD and D3(BJ), 2 runs (170 to 183 atoms): 1,009 to 1,249 s each on 16 vCPUs (AMD EPYC).", "search for the precursor's poses on the layer with the learned potential PET-MAD and D3(BJ), 2 runs (208 to 221 atoms): 1,099 to 1,693 s each on 16 vCPUs (AMD EPYC).", "search for the precursor's reaction in the layer with the learned potential PET-MAD and D3(BJ), 4 runs (208 to 221 atoms): 3,189 to 6,658 s each on 16 vCPUs (AMD EPYC).", "r²SCAN+rVV10 relaxation of a molecule in the DFT code, with the learned potential PET-MAD choosing the steps (38 atoms): 79 s on 16 vCPUs (AMD EPYC).", "r²SCAN+rVV10 single point of a molecule in the DFT code, with a search for lower electronic states (38 atoms): 49 s on 16 vCPUs (AMD EPYC).", "r²SCAN+rVV10 relaxation, with the learned potential PET-MAD choosing the steps, 12 runs (170 to 221 atoms): 44 to 686 s each on 16 vCPUs (AMD EPYC, Intel Xeon).", "anneals by molecular dynamics, and relaxations with a learned potential, and not DFT, 2 runs (208 to 221 atoms): 154 to 201 s each on one shared H100.", "r²SCAN+rVV10 single point, with a search for lower electronic states, 7 runs (170 to 221 atoms): 259 to 1,227 s each on 16 vCPUs (AMD EPYC, Intel Xeon).", "r²SCAN+rVV10 held relaxation, with the learned potential PET-MAD choosing the steps, 2 runs (208 to 221 atoms): 56 to 134 s each on 16 vCPUs (AMD EPYC).", "rev-vdW-DF2 single point, with a search for lower electronic states, 3 runs (170 to 183 atoms): 82 to 274 s each on 16 vCPUs (AMD EPYC, Intel Xeon).", "optB88-vdW single point, with a search for lower electronic states, 3 runs (170 to 183 atoms): 65 to 219 s each on 16 vCPUs (AMD EPYC, Intel Xeon).", "HSE06-D3(BJ) single point, with a search for lower electronic states, 3 runs (170 to 183 atoms): 1,002 to 1,593 s each on 16 vCPUs (Intel Xeon).", "ωB97M-V single point, with a search for lower electronic states, 3 runs (170 to 183 atoms): 2,792 to 6,921 s each on 16 vCPUs (AMD EPYC, Intel Xeon).", "rev-vdW-DF2 single point of a molecule in the DFT code, with a search for lower electronic states (38 atoms): 27 s on 16 vCPUs (AMD EPYC).", "optB88-vdW single point of a molecule in the DFT code, with a search for lower electronic states (38 atoms): 33 s on 16 vCPUs (AMD EPYC).", "HSE06-D3(BJ) single point of a molecule in the DFT code, with a search for lower electronic states (38 atoms): 15 s on one H200.", "ωB97M-V single point of a molecule in the DFT code, with a search for lower electronic states (38 atoms): 43 s on one H200.", "rev-vdW-DF2 single points on 2 structures in the DFT code, with a search for lower electronic states, 2 runs (208 to 221 atoms): 117 to 444 s each on 16 vCPUs (AMD EPYC, Intel Xeon).", "optB88-vdW single points on 2 structures in the DFT code, with a search for lower electronic states, 2 runs (208 to 221 atoms): 168 to 242 s each on 16 vCPUs (AMD EPYC, Intel Xeon).", "HSE06-D3(BJ) single points on 2 structures in the DFT code, with a search for lower electronic states, 2 runs (208 to 221 atoms): 2,316 to 3,337 s each on 16 vCPUs (AMD EPYC, Intel Xeon).", "ωB97M-V single points on 2 structures in the DFT code, with a search for lower electronic states, 2 runs (208 to 221 atoms): 7,436 to 15,727 s each on 16 vCPUs (Intel Xeon)."]}